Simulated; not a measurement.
{"formula": "Tl2SeBr2Cl4", "space_group": "I4/m", "property": "relaxed structure and formation energy", "method": {"name": "r²SCAN+rVV10", "program": "our DFT code"}, "notes": ["The values with spin–orbit coupling rest on a further run, with no atom moved. All the others leave it out. In our tests on six compounds, our DFT code and VASP differed by 0.01 eV per atom on average in the coupling's effect on the formation energy.", "The hull is built from a list of measured and predicted phases of these elements, in the same method. Most of those were relaxed by a learned potential and then loosely by DFT, which in a few left the potential's cell as it was.", "Without spin–orbit coupling, which lowers free atoms of Tl, Pb, Bi and Po, the cohesive energy is too high.", "Our list of phases has no other structure of this formula, so none was compared.", "Without spin–orbit coupling, the gap in r²SCAN+rVV10 of a halide of Tl or Pb is typically about 10% too narrow."], "values": {"formation_energy_eV_per_atom": -0.773, "energy_above_hull_meV_per_atom": 2, "cohesive_energy_eV_per_atom": 2.51, "band_gap_eV": 2.14, "gap_is_direct": false, "least_direct_gap_eV": 2.43, "density_g_per_cm3": 5.3, "volume_Å3_per_atom": 27.47, "magnetic_order": "none", "formation_energy_with_spin_orbit_eV_per_atom": -0.73, "band_gap_with_spin_orbit_eV": 2.12, "least_direct_gap_with_spin_orbit_eV": 2.38, "dimensions_of_bonding": 3, "is_polar": false, "nearest_neighbours_Å": {"Se–Cl": 2.41, "Se–Br": 2.57, "Tl–Cl": 3.41}, "neighbours": {"Tl": "8 Cl (4 at 3.41 and 4 at 3.67 Å) and 4 Br at 3.49 Å [TlCl₈Br₄ cuboctahedron]", "Se": "4 Cl at 2.41 Å and 2 Br at 2.57 Å [SeCl₄Br₂ octahedron]", "Br": "1 Se at 2.57 Å and 4 Tl at 3.49 Å", "Cl": "1 Se at 2.41 Å and 4 Tl (2 at 3.41 and 2 at 3.67 Å)"}, "lowest_mixture_of_other_formulas": [{"formula": "Tl2SeCl6", "space_group": "Fm-3m", "share_of_atoms": 0.667, "formation_energy_eV_per_atom": -0.886, "structure_is_by_analogy": true}, {"formula": "Tl2SeBr6", "space_group": "P4/mnc", "share_of_atoms": 0.333, "formation_energy_eV_per_atom": -0.554, "structure_is_by_analogy": true}], "energy_above_that_mixture_meV_per_atom": 2}, "structure": {"cell": {"a": 6.977, "c": 10.156}, "sites": [["Tl", "4d", 0, 0.5, 0.25], ["Se", "2a", 0, 0, 0], ["Br", "4e", 0, 0, 0.2533], ["Cl", "8h", 0.2245, 0.2624, 0]], "relaxed_in": "r²SCAN+rVV10", "before_relaxation": {"source": "a calculated one, made by putting other elements into a structure from the Materials Project or the Crystallography Open Database and relaxing it with the learned potential PET-OMat", "space_group": "I4/m", "cell": {"a": 7.318, "c": 10.564}, "sites": [["Tl", "4d", 0, 0.5, 0.25], ["Se", "2a", 0, 0, 0], ["Br", "4e", 0, 0, 0.2468], ["Cl", "8h", 0.1817, 0.278, 0]]}}, "notes_on_the_results": {"notes": ["DFT reaches this structure both by itself and after a learned potential has taken the relaxation's first steps. No distortion of lower symmetry was looked for, except any that an order of spins or orbitals brings, so the crystal may be unstable against one.", "Through its 4 Br and 8 Cl, Tl shares faces with 6 Tl and 4 Se, and corners with 12 Tl. Through its 2 Br and 4 Cl, Se shares faces with 8 Tl.", "The formation energy is relative to hcp Tl, trigonal Se, solid Br₂ and Cl₂ molecules.", "No moments survive from a start with parallel spins.", "The band gap is indirect, from a point near k = (0, 0, 0.86) to the zone-boundary point k = (0.5, 0, 0.5). The least direct gap lies at the zone-boundary point k = (0.5, 0, 0.5). Here k is in the reciprocal axes of the conventional cell."], "on_the_method": {"known_error": "On compounds with a large volume per atom in our tests, it missed measured formation enthalpies by 0.06 eV per atom and volumes by 1.7% on average. Its competing phases and elements may have used any of our builds. Put on one zero, their energies agreed within 0.13 meV per atom in nine of ten, but about one magnetic run in fifty ended in another state."}}, "run_times": {"relaxation_and_ground_state": ["The learned potential PET-MAD, first guess at the structure, which DFT may not use (9 atoms): 17 s on 4 vCPUs (AMD EPYC).", "Our DFT code, r²SCAN+rVV10 single point, 3 runs (9 atoms): from 7 s (3×3×3 k-mesh) to 14 s (4×4×4 k-mesh, spin-polarised) on 4 vCPUs (Intel Xeon), summing to 32 s.", "Our DFT code, r²SCAN+rVV10 relaxation, 2 runs (9 atoms): 6 s (200 k-points, 2 steps) and 22 s (4×4×4 k-mesh, 7 steps) on 16 vCPUs.", "Our DFT code, r²SCAN+rVV10 relaxation (9 atoms, 3×3×3 k-mesh, 6 steps): 15 s on 4 vCPUs (Intel Xeon).", "Our DFT code, r²SCAN+rVV10 single point with band energies, 3 runs (9 atoms, 4×4×4 k-mesh): from 10 s (bands at 5 k-points) to 17 s (bands at 53 k-points) on 4 vCPUs (Intel Xeon), summing to 43 s.", "Our DFT code, r²SCAN+rVV10+SOC single point with band energies (9 atoms, 3×3×3 k-mesh, bands at 11 k-points): 5 s on 16 vCPUs (AMD EPYC).", "Together these used 16 vCPU-minutes."]}}